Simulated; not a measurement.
{"subject": "Segregation of Hf to the coincidence interface of Cu(111) with Si-terminated 3C-SiC(111)", "series": ["Guests at the coincidence interface of Cu(111) with Si-terminated 3C-SiC(111), in which the guest changes", "Hf at the interfaces of Cu (fcc), in which the other material or the faces that meet changes"], "method": "Plane-wave PAW r²SCAN, at a cutoff of 450 eV, with no spin–orbit coupling, zero-point energy or entropy. The periodic cell has 163 sites and one guest for every 0.72 nm² of the interface, 9.1 Å from its images. Its size is fixed, and its second interface, whose atoms are held, is 14.4 Å away across the Cu. The learned potential PET-MAD proposed forms at the interface from 25 starts. r²SCAN relaxed 7 of those forms, mostly the likeliest to be lowest. The perfect crystal, in a cell of 108 sites, was searched likewise. The starts had the guest both on sites and in holes, and an atom that it replaces goes to the perfect crystal. A guest beside a vacancy wasn't tried, and a large one may lie lower there. Nor was it tried on the sites of the SiC or inside that, where it may lie lower. Relaxations ran to 0.015 eV/Å, looser than the program's default, on 6 k-points with a Gaussian smearing of 0.25 eV. Each energy is a single point on 34 k-points, at a smearing of 0.15 eV, with a search for lower electronic states, extrapolated to no smearing. In those the program solves a few k-points and interpolates to the rest, which isn't its default, and the search's trials take a coarser mesh. The other cells' meshes are about as dense. The other methods are such single points on r²SCAN's lowest structures, scaled to their own volume of Cu: PBEsol (390 eV, lengths × 0.9964) and RPBE (390 eV, lengths × 1.0269). Neighbours are an element's atoms up to 1.25 times as far as its nearest. A segregation energy is a form's energy less that of the guest's lowest form in the perfect crystal, so a negative one means that the interface binds it. Whether the guest would dissolve or precipitate isn't tested.", "known_errors": "In our tests on 6 cases at interfaces, twice the area moved the lowest segregation energy by 0.04 eV on average (8% of the mean size, and at most 0.11 eV), and the change in the work of separation by 0.07 eV on average (8% of the mean size, and at most 0.18 eV). Harder searches on other potentials found a form over 0.05 eV lower, in the bulk or at the interface, in none of 20 random cases, and on the faces in 4 of 20. None of those tests had a compound wire or SiO2. ", "lab_check": "Too few measurements could be compared to pass or fail our segregation energies at interfaces. Against the only one, a loosely measured enthalpy at Al's interface with Al₂O₃, r²SCAN bound the guest too weakly, by 57% of the measured size.", "clean_interface": {"method": "r²SCAN", "surface_cells_of_wire_and_partner": [13, 9], "angle_between_their_shortest_lattice_vectors_deg": 13.9, "wire_strain_percent": 0, "partner_principal_strains_percent": [-1.4, -1.4], "wire_thickness_A": 14.4, "partner_thickness_A": 10.3, "wire_atoms_in_a_full_layer": 13, "wire_atoms_added_at_the_interface": 0, "wires_outer_layers": [{"atoms": 13, "spacing_from_the_partners_first_layer_A": 2.2}], "pairs_across_the_interface": {"Cu-C": {"shortest_A": 2.81}, "Cu-Si": {"shortest_A": 2.33, "within_2.92_A": {"pairs_per_nm2": 26.4, "mean_A": 2.55}}}, "work_of_separation_J_m2": 3.3, "work_of_parting_one_layer_within_the_wire_J_m2": 2.95, "found_by": "learned potentials' searches over translations and the number of the wire's atoms, with the lowest forms relaxed in r²SCAN. The orientation and termination were chosen, and the interface was kept sharp."}, "in_the_perfect_crystal": [{"form": "in place of Cu", "r²SCAN": {"site_without_the_guest": {"neighbours": "12 Cu at a mean 2.53 Å", "Voronoi_volume_A3": 11.4}, "guest_to_neighbours_A": {"Cu": [2.62, 2.62, 2.62, 2.62, 2.62, 2.62, 2.62, 2.62, 2.62, 2.62, 2.62, 2.62]}, "guest_Voronoi_volume_A3": 12.7, "largest_move_of_the_host_A": 0.09, "guest_Bader_charge_e": 1.55, "guest_Hirshfeld_moment_muB": 0.0}, "PBEsol": {"guest_Hirshfeld_moment_muB": 0.0}, "RPBE": {"guest_Hirshfeld_moment_muB": 0.0}}], "at_the_interface": [{"form": "in place of Cu, 1.0 Å from the plane", "such_places_per_nm2": 4.17, "r²SCAN": {"site_without_the_guest": {"neighbours": "9 Cu at a mean 2.56 Å, 3 Si at a mean 2.78 Å and 1 C at a mean 2.81 Å", "Voronoi_volume_A3": 12.4}, "guest_to_neighbours_A": {"Cu": [2.57, 2.58, 2.62, 2.64, 2.64, 2.69, 2.7, 2.7, 2.75], "C": [2.59], "Si": [2.72, 2.74, 2.84]}, "guest_Voronoi_volume_A3": 13.3, "largest_move_of_the_host_A": 0.33, "guest_Bader_charge_e": 1.57, "guest_Hirshfeld_moment_muB": 0.0, "segregation_energy_eV": -0.94}, "PBEsol": {"guest_Hirshfeld_moment_muB": 0.0}, "RPBE": {"guest_Hirshfeld_moment_muB": 0.0}}, {"form": "in place of Cu, 0.9 Å from the plane", "such_places_per_nm2": 4.17, "r²SCAN": {"site_without_the_guest": {"neighbours": "1 Si at a mean 2.38 Å, 9 Cu at a mean 2.53 Å and 3 C at a mean 3.47 Å", "Voronoi_volume_A3": 12.3}, "guest_off_that_site_A": 0.62, "guest_to_neighbours_A": {"Cu": [2.53, 2.57, 2.63, 2.64, 2.65, 2.66, 2.73, 2.74, 2.75], "C": [2.61], "Si": [2.65, 2.82, 2.9]}, "guest_Voronoi_volume_A3": 13.4, "largest_move_of_the_host_A": 0.61, "guest_Bader_charge_e": 1.56, "guest_Hirshfeld_moment_muB": 0.0, "segregation_energy_eV": -0.63}}, {"form": "in place of Cu, 1.0 Å from the plane (the roomiest site)", "such_places_per_nm2": 4.17, "r²SCAN": {"site_without_the_guest": {"neighbours": "9 Cu at a mean 2.54 Å, 3 Si at a mean 2.83 Å and 3 C at a mean 3.37 Å", "Voronoi_volume_A3": 12.4}, "guest_off_that_site_A": 0.64, "guest_to_neighbours_A": {"Cu": [2.55, 2.58, 2.59, 2.62, 2.65, 2.68, 2.69, 2.74, 2.79], "C": [2.67], "Si": [2.67, 2.73, 3.07]}, "guest_Voronoi_volume_A3": 13.5, "largest_move_of_the_host_A": 0.67, "guest_Bader_charge_e": 1.55, "guest_Hirshfeld_moment_muB": 0.0, "segregation_energy_eV": -0.4}}, {"form": "in place of Cu, 1.0 Å from the plane", "such_places_per_nm2": 4.17, "r²SCAN": {"site_without_the_guest": {"neighbours": "1 Si at a mean 2.39 Å, 9 Cu at a mean 2.53 Å and 4 C at a mean 3.61 Å", "Voronoi_volume_A3": 12.3}, "guest_off_that_site_A": 0.82, "guest_to_neighbours_A": {"Cu": [2.53, 2.57, 2.6, 2.64, 2.67, 2.7, 2.7, 2.7, 2.79], "Si": [2.65, 2.79, 2.99], "C": [2.65]}, "guest_Voronoi_volume_A3": 13.5, "largest_move_of_the_host_A": 0.81, "guest_Bader_charge_e": 1.55, "guest_Hirshfeld_moment_muB": 0.0, "segregation_energy_eV": -0.35}}, {"form": "in place of Cu, 3.2 Å from the plane", "such_places_per_nm2": 4.17, "r²SCAN": {"site_without_the_guest": {"neighbours": "12 Cu at a mean 2.54 Å", "Voronoi_volume_A3": 11.6}, "guest_to_neighbours_A": {"Cu": [2.6, 2.6, 2.61, 2.61, 2.61, 2.64, 2.65, 2.67, 2.69, 2.71, 2.72, 2.73]}, "guest_Voronoi_volume_A3": 13.2, "largest_move_of_the_host_A": 0.34, "guest_Bader_charge_e": 1.57, "guest_Hirshfeld_moment_muB": 0.0, "segregation_energy_eV": -0.25}}, {"form": "in place of Cu, 3.2 Å from the plane", "such_places_per_nm2": 4.17, "r²SCAN": {"site_without_the_guest": {"neighbours": "12 Cu at a mean 2.54 Å", "Voronoi_volume_A3": 11.5}, "guest_to_neighbours_A": {"Cu": [2.59, 2.6, 2.6, 2.62, 2.62, 2.63, 2.64, 2.67, 2.68, 2.69, 2.7, 2.72]}, "guest_Voronoi_volume_A3": 13.1, "largest_move_of_the_host_A": 0.42, "guest_Bader_charge_e": 1.56, "guest_Hirshfeld_moment_muB": 0.0, "segregation_energy_eV": -0.07}}, {"form": "in place of Cu, 3.2 Å from the plane (the tightest site)", "such_places_per_nm2": 4.17, "r²SCAN": {"site_without_the_guest": {"neighbours": "12 Cu at a mean 2.53 Å", "Voronoi_volume_A3": 11.4}, "guest_to_neighbours_A": {"Cu": [2.6, 2.6, 2.61, 2.62, 2.62, 2.62, 2.63, 2.63, 2.64, 2.64, 2.64, 2.66]}, "guest_Voronoi_volume_A3": 12.8, "largest_move_of_the_host_A": 0.21, "guest_Bader_charge_e": 1.53, "guest_Hirshfeld_moment_muB": 0.0, "segregation_energy_eV": -0.02}}], "lowest_form": {"segregation_energy_eV": {"r²SCAN": -0.94, "PBEsol": -0.88, "RPBE": -0.9}, "agreement": "The methods agree on the sign. In r²SCAN, PBEsol and RPBE the interface binds the guest. They span 0.06 eV, or 6% of the largest."}, "cohesion": {"method": "The cell is parted between its two materials by 13 Å of vacuum, with a dipole correction, and relaxed. The change in the work of separation is the guest's energy on the faces less that in its lowest form at the interface (Rice and Wang's measure), so a positive one strengthens it and a negative one embrittles it. This is ideal brittle parting, with no plasticity, and it matters only as far as the guest gathers there. r²SCAN relaxed 5 of the potential's forms on the faces. The two materials stay joined at the cell's second interface.", "lab_check": "This sort missed its lab check, of the sign of a guest's effect on adhesion. With the guest in the lowest form that counted on either face, r²SCAN (in some cases r²SCAN+rVV10) had the right sign in 12 of 13 cases where it lowers a measured adhesion, and in 6 of 11 where it raises one (3 of 11 before we found values on oxides' faces unsound, and stopped counting them). With the guest kept on the wire's face those were 9 of 13 and 9 of 11. Most of the measurements are loose, and a bare face can be far more reactive than a real one.", "doubts": ["Some of these results are doubtful; see the notes after them."], "with_the_guest_on_the_face_of_the_wire": {"form": "in place of Cu, 1.8 Å beneath the outermost plane of the face of Cu", "r²SCAN": {"site_without_the_guest": {"neighbours": "12 Cu at a mean 2.52 Å", "Voronoi_volume_A3": 11.4}, "guest_to_neighbours_A": {"Cu": [2.59, 2.59, 2.59, 2.61, 2.61, 2.61, 2.61, 2.61, 2.61, 2.72, 2.72, 2.72]}, "guest_Voronoi_volume_A3": 12.9, "largest_move_of_the_host_A": 0.29, "guest_Bader_charge_e": 1.57, "guest_Hirshfeld_moment_muB": 0.0, "change_in_work_function_eV": -0.05, "segregation_energy_eV": -0.25}, "PBEsol": {"guest_Hirshfeld_moment_muB": 0.0}, "RPBE": {"guest_Hirshfeld_moment_muB": 0.0}, "change_in_work_of_separation_eV_per_guest": {"r²SCAN": 0.69, "PBEsol": 0.64, "RPBE": 0.68}, "at_this_coverage": {"r²SCAN": {"J_m2": 0.15, "percent_of_the_clean_work": 4.7}}, "agreement": "The methods agree on the sign. In r²SCAN, PBEsol and RPBE it raises the work of separation of the interface. They span 0.05 eV, or 7% of the largest."}, "with_the_guest_on_the_face_of_the_other_material": {"form": "added, 1.9 Å beyond the outermost plane of the face of SiC", "r²SCAN": {"guest_to_neighbours_A": {"C": [2.51], "Si": [2.56, 2.57, 2.57]}, "largest_move_of_the_host_A": 0.08, "guest_Bader_charge_e": 1.04, "guest_Hirshfeld_moment_muB": 0.06, "change_in_work_function_eV": -2.03, "segregation_energy_eV": -0.01}, "PBEsol": {"guest_Hirshfeld_moment_muB": 0.14}, "RPBE": {"guest_Hirshfeld_moment_muB": 0.01}, "change_in_work_of_separation_eV_per_guest": {"r²SCAN": 0.93, "PBEsol": 0.68, "RPBE": 0.87}, "at_this_coverage": {"r²SCAN": {"J_m2": 0.21, "percent_of_the_clean_work": 6.3}}, "agreement": "The methods agree on the sign. In r²SCAN, PBEsol and RPBE it raises the work of this parting, which isn't the easiest. They span 0.25 eV, or 27% of the largest."}, "notes_on_the_results": {"doubts": ["In r²SCAN, PBEsol and RPBE, on the faces, the cell without the guest is magnetic, and the guest can change its moments.", "The clean Cu parts more easily within itself, so this isn't where the joint would break, and its own atoms may also gain by staying on the other face."]}}, "structure": {"about": "The lowest form at the interface, relaxed in r²SCAN, in Å, from the guest outwards. The interface is normal to z.", "cell": [[8.849, 2.189, 0.0], [-6.32, 6.568, 0.0], [0.0, 0.0, 24.691]], "atoms": "Hf 0.00 0.00 0.00; Cu -1.36 -2.18 -0.19; Cu 2.57 -0.01 -0.18; C 0.13 -0.08 2.58; Cu 1.30 -2.27 -0.16; Cu -1.32 2.28 -0.09; Cu 1.26 2.32 -0.08; Cu -2.68 0.06 -0.18; Cu -0.06 -1.43 -2.29; Cu 1.21 0.80 -2.28; Si -0.28 1.71 2.10; Si -1.18 -1.36 2.07; Cu -1.35 0.79 -2.26; Si 1.87 -0.60 2.05; Cu 2.45 -1.41 -2.26; Cu -0.08 2.95 -2.24; Cu -2.59 -1.39 -2.28; Si -3.20 0.90 2.05; C -1.96 2.12 2.75; C -2.82 -0.82 2.73; C 1.02 2.86 2.74; Si 2.68 2.34 2.05; C -0.68 -3.01 2.74; Si 1.00 -3.49 2.04; C 3.10 0.64 2.73; C 2.27 -2.29 2.72; Cu 3.80 -2.18 -0.24; Cu -3.82 2.17 -0.14; Cu 1.20 -3.61 -2.26; Cu 3.72 0.78 -2.30; Cu -1.33 -3.59 -2.28; Cu 2.43 2.99 -2.26; Cu 1.16 -0.66 -4.33; Cu -2.61 2.95 -2.27; Si 0.15 -0.09 4.57; Cu -3.90 0.77 -2.27; Cu -0.11 1.52 -4.33; Cu -1.36 -0.66 -4.34; Cu 5.01 0.05 -0.27; Cu -5.18 0.03 -0.20; Si 4.77 0.16 2.05; Cu -0.10 -2.86 -4.35; Cu 2.42 1.54 -4.35; Si 3.95 -2.76 2.05; Cu -2.65 1.52 -4.33; C -1.52 0.39 5.22; Si -1.95 2.11 4.63; Si -2.80 -0.82 4.61; C 1.42 1.12 5.21; Si 1.01 2.84 4.63; C 0.59 -1.78 5.22; Si -0.68 -3.01 4.62; Si 3.11 0.64 4.61; Si 2.27 -2.28 4.61; Cu 4.99 -1.41 -2.30; Cu 2.42 -2.85 -4.32; Cu 3.69 -0.67 -4.34; C -4.90 1.37 2.71; Cu 1.15 3.72 -4.32; Cu -2.63 -2.84 -4.34; Cu -1.37 3.71 -4.33; Cu -3.90 -0.66 -4.33; C 5.22 -1.54 2.71; C -0.68 3.32 5.24; C -2.36 -2.52 5.24; Cu -0.14 0.09 -6.40; C 3.54 -1.07 5.23; Cu 6.31 -2.13 -0.23; Cu -6.34 2.28 -0.15; Cu 2.39 0.09 -6.39; Cu 1.13 -2.10 -6.39; Si -4.89 1.37 4.61; Cu -1.40 -2.10 -6.39; Cu 1.12 2.28 -6.39; C -3.63 2.59 5.25; C -4.48 -0.33 5.24; Cu -5.17 1.53 -4.33; Cu -1.41 2.27 -6.39; Cu -2.67 0.09 -6.39; Si 5.22 -1.55 4.61; Si -1.51 0.39 7.12; Si 1.43 1.12 7.12; Si 0.60 -1.79 7.13; Si 6.92 -2.02 2.06; Cu 3.66 -2.11 -6.39; Cu -3.94 2.28 -6.39; Si -0.67 3.31 7.13; C -0.25 1.61 7.74; Si -2.36 -2.53 7.12; C -1.09 -1.32 7.75; C 1.87 -0.58 7.75; Si 3.54 -1.07 7.12; Cu 4.92 0.09 -6.39; Cu -5.19 0.09 -6.39; Si -3.62 2.58 7.14; Si -4.47 -0.34 7.12; C -3.20 0.87 7.75; C 2.70 2.34 7.75; Cu 1.09 0.84 -8.44; Cu -0.16 -1.35 -8.45; C 1.02 -3.50 7.77; Cu -1.44 0.83 -8.44; C -6.57 1.86 5.25; Cu 2.37 -1.36 -8.45; Cu -0.18 3.03 -8.43; Cu -2.70 -1.35 -8.44; C 4.81 0.15 7.74; Cu 6.18 -2.10 -6.38; C 3.96 -2.77 7.75; Cu 3.62 0.83 -8.44; Cu 1.09 -3.54 -8.47; Cu -1.44 -3.53 -8.45; Cu 2.35 3.03 -8.45; Cu -2.70 3.02 -8.44; Cu -6.46 2.27 -6.40; Cu -3.98 0.83 -8.45; Si -0.24 1.60 9.66; Si -1.07 -1.32 9.65; Cu 4.89 -1.35 -8.45; Si 1.88 -0.58 9.66; Si -6.57 1.85 7.14; Si -3.18 0.86 9.66; C 0.19 -0.10 10.22; Si 2.71 2.34 9.65; Si 1.03 -3.51 9.67; Cu 1.09 -0.61 -10.51; C 6.91 -2.04 7.76; Cu -0.21 1.58 -10.49; C -1.93 2.08 10.22; Cu -1.45 -0.60 -10.50; C 1.03 2.82 10.22; C -2.76 -0.85 10.27; C -0.66 -3.02 10.29; C 3.15 0.64 10.27; Si 4.82 0.14 9.63; C 2.29 -2.29 10.29; Si 3.97 -2.79 9.65; Cu 2.31 1.60 -10.50; Cu -0.19 -2.78 -10.53; Cu -2.75 1.56 -10.51; Cu 3.60 -0.62 -10.51; Cu 2.33 -2.82 -10.53; Cu -2.73 -2.78 -10.51; Cu 1.04 3.80 -10.50; Cu -4.02 -0.61 -10.50; C -4.87 1.36 10.29; C 5.22 -1.56 10.27; Cu -5.29 1.59 -10.53; Cu 4.84 -2.81 -10.50; Si 6.92 -2.05 9.66; Cu -0.14 0.13 12.18; Cu 1.10 -2.03 12.08; Cu -1.46 -2.08 12.10; Cu 2.36 0.23 12.15; Cu -2.72 0.03 12.15; Cu 0.99 2.42 12.18; Cu -1.56 2.25 12.18; Cu 3.51 -2.07 12.10; Cu -4.05 2.26 12.08; Cu 4.82 0.14 12.10; Cu -5.29 0.19 12.10; Cu 5.97 -2.03 12.15; Cu -6.60 2.38 12.08"}, "run_times": ["relaxations with the learned potential PET-MAD, which propose the guest's sites, 3 runs (108 to 163 atoms): 149 to 402 s each on 16 vCPUs (AMD EPYC, Intel Xeon).", "r²SCAN relaxation, 16 runs (108 to 163 atoms): 95 to 912 s each on 8 vCPUs (AMD EPYC, Intel Xeon).", "r²SCAN single point, with a search for lower electronic states, in the DFT code, 9 runs (108 to 163 atoms): 354 to 1,862 s each on 16 vCPUs (AMD EPYC, Intel Xeon, Intel Xeon 6975P-C).", "PBEsol stresses of the perfect crystal, for its lattice, in the DFT code (1 atoms): 4 s on 16 vCPUs (AMD EPYC).", "PBEsol single point, with a search for lower electronic states, in the DFT code, 2 runs (108 atoms): 428 to 1,895 s each on 8 vCPUs (AMD EPYC, Intel Xeon).", "RPBE stresses of the perfect crystal, for its lattice, in the DFT code (1 atoms): 5 s on 16 vCPUs (AMD EPYC).", "RPBE single point, with a search for lower electronic states, in the DFT code, 2 runs (108 atoms): 426 to 1,037 s each on 8 vCPUs (AMD EPYC, Intel Xeon).", "r²SCAN single point, with a search for lower electronic states, in the DFT code, 2 runs (163 atoms): 42 to 86 s each on one H200.", "PBEsol single point, with a search for lower electronic states, in the DFT code, 4 runs (163 to 164 atoms): 27 to 156 s each on one H100.", "PBEsol single point, with a search for lower electronic states, in the DFT code, 2 runs (163 atoms): 23 to 76 s each on one H200.", "RPBE single point, with a search for lower electronic states, in the DFT code, 4 runs (163 to 164 atoms): 37 to 106 s each on one H100.", "RPBE single point, with a search for lower electronic states, in the DFT code, 2 runs (163 atoms): 25 to 63 s each on one H200.", "r²SCAN relaxation (163 atoms): 30 s on one H200.", "r²SCAN relaxation, 6 runs (163 to 164 atoms): 18 to 41 s each on one H100.", "r²SCAN single point, with a search for lower electronic states, in the DFT code, 3 runs (163 to 164 atoms): 89 to 152 s each on one H100."]}